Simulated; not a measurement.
{"subject": "Diffusion of one Zr adatom on bare InAs(110)", "series": ["Adatoms on bare InAs(110), in which the adatom changes", "Zr adatoms on bare faces of compounds and semiconductors, in which the substrate changes"], "substrate": "The cell has In₃₀As₃₀ and one adatom, in 12.90 × 12.16 Å at 90°, and is 24.6 Å high. The slab was cut from the bulk crystal, with 5 atomic layers and a bare, relaxed back. The lowest 2 are held. Its lattice constants are r²SCAN+rVV10's. The clean slab was relaxed in each semilocal method, also from one random shake, which found nothing lower by over 0.02 eV.", "method": {"r²SCAN+rVV10": "Plane-wave PAW in the DFT code, with a cutoff of 450 eV (the middle of a smooth one), 2 × 2 k-points shifted off Γ, Gaussian smearing of 0.01 eV extrapolated to zero, and a dipole correction. Spin is collinear, with a free moment. Each site and saddle is converged to 0.03 eV/Å on DFT's own forces, and each saddle's DFT curvature along its path is negative or nearly zero, unless a doubt says otherwise. Forces had an SCF tolerance of 1e-6 eV an atom, which is looser than the default. Each energy had the default, and the program's search for lower electronic states.", "rev-vdW-DF2": "Converged in the same way in the same cell, with a cutoff of 420 eV. Its points began at r²SCAN+rVV10's, and it had no search of its own for other sites or paths.", "PBEsol": "Converged in the same way in the same cell, with a cutoff of 420 eV. Its points began at r²SCAN+rVV10's, and it had no search of its own for other sites or paths.", "HSE06+D3(BJ)": "Single points on r²SCAN+rVV10's structures, at 420 eV, with the search for lower electronic states. D3 has its published weights, under which its coefficients can jump along a path, so the barriers are HSE06's without it. Only each route's highest saddle was repeated.", "search": "The learned potential PET-MAD-S v1.6.0 and then PET-OMat-S v1.0.0, corrected to this case's 118 r²SCAN+rVV10 points, proposed the structures. From 16 unlike places it found 2 sites and traced 6 paths between sites. Exchange with the surface's atoms isn't covered. Every energy here is DFT's, but which sites a saddle joins, and the stability of each point in other directions, rest on that corrected potential. Further rounds let routes stop at minima beneath the surface that lie above the lowest site, but DFT converged no lower route, so the sites and routes are the earlier rounds'.", "left_out": "The energies have no zero-point or thermal part, and no spin–orbit coupling. The cell is neutral, and the surface has no defects but those named."}, "known_errors": ["Against 87 measured barriers on flat faces, mostly of metals, r²SCAN+rVV10's median error is 26% (0.08 eV), more often too high than too low, which misses our mark of 20%. Between cases that share an adatom or a substrate and differ by over 0.1 eV, it has the right order in 169 of 186 pairs, with a mean error of 47% of the mean difference. The measurements have errors too, and those of different laboratories sometimes differ severalfold. Only 9 of them aren't on metals (Ge(001), Si(001), TiO2(110), graphene), and there the median error is 31% (0.09 eV), or 26% in PBEsol.", "Against 26 measured adsorption energies of metal atoms, nearly all on metals, r²SCAN+rVV10's median error is 26% (0.53 eV; always guessing the measured median gives 15%), and it binds too strongly in 21. That misses our mark of 10%.", "A harder search from other starts, begun on another potential, was made for 19 random cases of this sort (4 slower ones, on the less symmetric faces above all, had not ended, and may do worse). It changed 1 of 18 barriers by over 0.03 eV (+0.12 eV), and 3 more had a value in only one of the searches. Rearranged structures are only met by chance, and it met one over 0.1 eV below the usual search's lowest in 4 of those cases. In one its lowest site was 0.1 eV (3%) lower.", "Thicker or wider slabs of this sort weren't tried with an adatom."], "meanings": "An adsorption energy is from the clean slab and the free atom, and is negative where the atom binds. A barrier for hopping is the highest saddle on the lowest route that was found from the adatom's lowest site to a copy of it, less that site's energy. A structure counts as rearranged, and not as a site, if an atom of the slab has left its place, or if the adatom lies over 2 Å below where it would touch the slab from above (by covalent radii).", "doubts": ["Some of these results are doubtful; see the notes after them."], "energies_eV": {"adsorption energy": {"r²SCAN+rVV10": -4.88, "rev-vdW-DF2": -5.496, "PBEsol": -5.702, "HSE06+D3(BJ)": -5.101}, "adsorption energy in the rearranged structure": {"r²SCAN+rVV10": -5.225}}, "not_found": ["r²SCAN+rVV10 has no barrier for hopping in the easiest direction, as the paths that were tried lead down into a rearranged structure."], "agreement_between_methods": ["The adsorption energy spans 0.822 eV among these 4 methods, or 16% of their mean size.", "They agree on the sign of each energy that more than one of them gives."], "sites_and_saddles_in_r²SCAN+rVV10": {"lowest site": {"nearest_neighbours_A": "1 As at 2.55, 1 As at 2.62, 1 As at 2.64, 1 In at 2.93, 1 In at 3.09, 1 In at 3.22, 1 In at 3.23", "height_over_the_clean_slab's_outermost_atom_A": -0.27, "most_displaced_atom_of_the_slab": "In, by 1.31 Å, with its neighbours 1 As at 2.88, 1 As at 2.89, 1 As at 3.11 Å", "adatom's_Bader_charge_e": 1.49, "adatom's_Hirshfeld_moment_muB": 0.0, "highest_filled_and_lowest_empty_level_at_the_sampled_k_points_from_the_vacuum_eV": {"r²SCAN+rVV10": [-4.74, -3.8], "HSE06+D3(BJ)": [-4.82, -3.61]}, "atoms_around_the_adatom_A": "Zr 0.00 0.00 0.00; As -0.03 1.26 -2.22; As -2.14 -1.50 0.14; As 2.08 -1.63 0.04; In -0.08 2.92 0.31; In -0.11 -3.03 -0.58; In 2.21 -0.26 -2.32; In -2.29 -0.32 -2.26"}, "other site 1": {"energy_over_the_lowest_site_eV": 0.782, "nearest_neighbours_A": "1 As at 2.52, 1 As at 2.81, 1 As at 2.82, 1 In at 2.82, 1 As at 2.94, 1 In at 3.09", "height_over_the_clean_slab's_outermost_atom_A": -0.42, "most_displaced_atom_of_the_slab": "In, by 1.34 Å, with its neighbours 1 As at 2.53, 1 Zr at 2.82 Å", "adatom's_Bader_charge_e": 1.58, "adatom's_Hirshfeld_moment_muB": 0.0, "highest_filled_and_lowest_empty_level_at_the_sampled_k_points_from_the_vacuum_eV": {"r²SCAN+rVV10": [-4.69, -3.92]}, "atoms_around_the_adatom_A": "Zr 0.00 0.00 0.00; As -0.76 0.22 -2.39; As 1.41 -2.43 0.17; As 0.81 2.68 0.31; In -2.06 1.90 0.31; As -2.31 -1.72 0.60; In 1.44 -1.42 -2.34; In -2.94 -1.27 -1.92; In 3.23 1.99 -0.38; In -0.87 -3.71 -0.21; As 3.56 0.12 -2.15"}, "rearranged structure": {"energy_over_the_lowest_site_eV": -0.345, "nearest_neighbours_A": "1 As at 2.50, 1 As at 2.62, 1 As at 2.64, 1 In at 3.06", "height_over_the_clean_slab's_outermost_atom_A": -0.3, "most_displaced_atom_of_the_slab": "In, by 3.39 Å, with its neighbours 1 In at 2.85, 1 As at 3.02, 1 Zr at 3.06 Å", "adatom's_Bader_charge_e": 1.61, "adatom's_Hirshfeld_moment_muB": 0.0, "highest_filled_and_lowest_empty_level_at_the_sampled_k_points_from_the_vacuum_eV": {"r²SCAN+rVV10": [-4.82, -3.66]}, "atoms_around_the_adatom_A": "Zr 0.00 0.00 0.00; As -2.11 1.33 -0.04; As -0.17 -1.48 -2.16; As 1.97 1.74 0.30; In -2.37 -1.43 1.29; In 1.95 3.06 -1.99; In 1.99 -3.01 -2.11; In 4.15 0.48 -0.37"}}, "clean_surface": {"band_edges_on_a_Γ_centred_2x2_mesh_from_the_vacuum_eV": {"r²SCAN+rVV10": [-5.1, -4.14], "HSE06+D3(BJ)": [-5.23, -3.97]}, "the_same_at_the_k_points_of_the_adatom's_runs,_which_can_miss_the_edges": {"r²SCAN+rVV10": [-5.4, -3.71], "HSE06+D3(BJ)": [-5.54, -3.54]}}, "free_atom": {"moment_muB": {"r²SCAN+rVV10": 4.0, "rev-vdW-DF2": 2.0, "PBEsol": 4.0, "HSE06+D3(BJ)": 4.0}, "note": "Each is that method's lowest state, while the real atom has 2 unpaired electrons (by ASE's table)."}, "notes_on_the_results": {"doubts": ["The search met a structure in which the atom has gone beneath the surface, or displaced or reacted with its atoms, and which is 0.34 eV lower in r²SCAN+rVV10. So any barriers are those of a metastable adatom, and the barrier to that structure, which wasn't calculated, may be lower.", "At the lowest site the atom lies within the top layers, with six or more of their atoms around it, so it is no ordinary adatom.", "At the other site 1 an atom far from the adatom has moved by 1.1 Å, so its energy probably depends on the cell's size."]}, "run_times": ["r²SCAN+rVV10 relaxation of a clean slab (60 atoms): 108 s on 16 vCPUs (AMD EPYC).", "search for sites and paths on the learned potential PET-MAD-S v1.6.0 (61 atoms): 355 s on 8 vCPUs (AMD EPYC).", "r²SCAN+rVV10 single points that steer the search in the DFT code, 12 runs (61 atoms): 13 to 33 s each on one H100.", "search for sites and paths on the learned potential PET-OMat-S v1.0.0, corrected to the DFT points so far, 6 runs (61 atoms): 292 to 1,617 s each on 8 vCPUs (AMD EPYC, Intel Xeon).", "search for sites and paths on the learned potential PET-OMat-S v1.0.0, corrected to the DFT points so far (61 atoms): 497 s on 16 vCPUs (AMD EPYC).", "r²SCAN+rVV10 points that settle a minimum, and its search for lower states, in the DFT code, 6 runs (61 atoms): 37 to 119 s each on one H100.", "r²SCAN+rVV10 points that settle a saddle, and its search for lower states, in the DFT code, 8 runs (61 atoms): 33 to 112 s each on one H100.", "r²SCAN+rVV10 single point of a clean slab, with the search for lower states, in the DFT code (60 atoms): 151 s on 16 vCPUs (AMD EPYC).", "r²SCAN+rVV10 states of a free atom in the DFT code (1 atoms): 291 s on 8 vCPUs (AMD EPYC).", "r²SCAN+rVV10 single point of a clean slab, for its band edges, in the DFT code (60 atoms): 16 s on one H200.", "rev-vdW-DF2 relaxation of a clean slab, 2 runs (60 atoms): 60 to 90 s each on 16 vCPUs (AMD EPYC).", "rev-vdW-DF2 single point of a clean slab, with the search for lower states, in the DFT code (60 atoms): 99 s on 16 vCPUs (AMD EPYC).", "rev-vdW-DF2 states of a free atom in the DFT code (1 atoms): 60 s on 8 vCPUs (AMD EPYC).", "rev-vdW-DF2 points that settle a minimum, and its search for lower states, in the DFT code (61 atoms): 29 s on one H100.", "PBEsol relaxation of a clean slab, 2 runs (60 atoms): 11 to 75 s each on 16 vCPUs (AMD EPYC).", "PBEsol single point of a clean slab, with the search for lower states, in the DFT code (60 atoms): 97 s on 16 vCPUs (AMD EPYC).", "PBEsol states of a free atom in the DFT code (1 atoms): 100 s on 8 vCPUs (AMD EPYC).", "PBEsol points that settle a minimum, and its search for lower states, in the DFT code (61 atoms): 32 s on one H100.", "HSE06+D3(BJ) single point of a clean slab, with the search for lower states, in the DFT code (60 atoms): 39 s on one H200.", "HSE06+D3(BJ) states of a free atom in the DFT code (1 atoms): 517 s on 8 vCPUs (AMD EPYC).", "HSE06+D3(BJ) single point of a clean slab, for its band edges, in the DFT code (60 atoms): 11 s on one H200.", "HSE06+D3(BJ) single points, with the search for lower states, in the DFT code (61 atoms): 31 s on one H100."]}